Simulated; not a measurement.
{"formula": "TaNb6W", "space_group": "P4/mmm", "property": "Bader charges", "method": {"name": "r²SCAN, with Bader's analysis of the density", "program": "our DFT code", "known_error": "In our tests on over 100 crystals, our DFT code's and VASP's mean charges of an element differed by 0.01 e in the median, and by about 0.3 e at most, in perchlorates, where our DFT code's match a calculation with all the electrons."}, "notes": ["Sites are numbered by element in the order of the structure's list, and are given only where an element's atoms differ by 0.05 e or more.", "A Bader charge is not an oxidation state: in a salt it's usually smaller, and in an alloy it also counts how the atoms share the space.", "Our own script averages the atoms' charges, and gives any maximum of the density on a bond between two like atoms of a non-metal or metalloid to those atoms.", "Electrons between the atoms, as in an electride, count as an atom's unless the density has a maximum there.", "The values leave out spin–orbit coupling."], "values": {"mean_charges_e": {"Ta": -0.24, "Nb": 0.21, "W": -1.03}, "charges_of_unlike_sites_e": {"Nb1": 0.21, "Nb2": 0.16, "Nb3": 0.22}, "mean_basin_volumes_Å3": {"Ta": 19.4, "Nb": 16.8, "W": 21.4}}, "structure": {"cell": {"a": 4.641, "c": 6.581}, "sites": [["Ta", "1a", 0, 0, 0], ["Nb", "1b", 0, 0, 0.5], ["Nb", "1c", 0.5, 0.5, 0], ["Nb", "4i", 0, 0.5, 0.2552], ["W", "1d", 0.5, 0.5, 0.5]], "relaxed_in": "r²SCAN", "starting_structure": "a calculated one from the Open Quantum Materials Database"}, "ground_state": {"method": "r²SCAN", "program": "our DFT code", "energy_above_hull_meV_per_atom": 19, "magnetic_order": "none"}, "run_times": {"this_property": ["Our DFT code, r²SCAN single point with Bader charges (8 atoms, 640 k-points): 35 s on 4 vCPUs (AMD EPYC)."]}}